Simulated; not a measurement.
{"formula": "CaLa2Ta2N6", "space_group": "I4/mmm", "property": "dielectric response", "method": {"name": "r²SCAN perturbation theory, at 0 K", "program": "dft", "known_error": "In our tests against measurements, in r²SCAN, electronic permittivities over 5, in transition metals' compounds, were typically 16% too high (12 crystals), and static ones over 40 were from 6 to 130% too high, the largest worst (8, mostly measured at room temperature)."}, "notes": ["The indices and the reflectance, at normal incidence, hold well below the gap and above the vibrations, and the polarisability is by Clausius and Mossotti's relation. A single permittivity is a mean over directions, and the single index and the reflectance follow from the mean electronic permittivity. The principal indices are listed lowest first, and the birefringence is their spread.", "Tensors have x along a and y in the plane of a and b, and a Born tensor is that of the atom at its site's listed position, with a row for each direction of the field. An element's sites are numbered in the structure's order.", "The listed frequencies are harmonic, at Γ and transverse, with each degenerate set given once. Stability away from Γ wasn't calculated.", "The values leave out spin–orbit coupling."], "caution": "Some of these results are doubtful; see the notes after them.", "structure": {"cell": {"a": 4.051, "c": 19.847}, "sites": [["Ca", "2a", 0, 0, 0], ["La", "4e", 0, 0, 0.1781], ["Ta", "4e", 0, 0, 0.4007], ["N", "4e", 0, 0, 0.3041], ["N", "8g", 0, 0.5, 0.0839]], "relaxed_in": "r²SCAN", "starting_structure": "a calculated one, made by putting other elements into a structure from the Materials Project or the Crystallography Open Database and relaxing it with the learned potential PET-OMat"}, "values": {"static_permittivity": 73.1, "electronic_permittivity": 9.41, "ionic_permittivity": 63.7, "refractive_index": 3.07, "principal_refractive_indices": [2.718, 3.228, 3.228], "birefringence": 0.51, "reflectance_below_the_gap": 0.258, "electronic_polarisability_Å3_per_formula_unit": 28.6, "static_permittivity_tensor": [[97.2, 0, 0], [0, 97.2, 0], [0, 0, 24.9]], "electronic_permittivity_tensor": [[10.4, 0, 0], [0, 10.4, 0], [0, 0, 7.39]], "born_charges_e": [{"site": "Ca", "mean": 2.86, "tensor": [[2.19, 0, 0], [0, 2.19, 0], [0, 0, 4.2]]}, {"site": "La", "mean": 3.52, "tensor": [[3.51, 0, 0], [0, 3.51, 0], [0, 0, 3.55]]}, {"site": "Ta", "mean": 6.94, "tensor": [[8.97, 0, 0], [0, 8.97, 0], [0, 0, 2.89]]}, {"site": "N1", "mean": -3.05, "tensor": [[-2.55, 0, 0], [0, -2.55, 0], [0, 0, -4.05]]}, {"site": "N2", "mean": -4.42, "tensor": [[-7.15, 0, 0], [0, -3.87, 0], [0, 0, -2.24]]}], "infrared_active_frequencies_cm-1": [128, 142, 158, 197, 239, 272, 396, 630, 776], "permittivity_that_each_adds": [4.16, 4.04, 31.0, 21.0, 0.44, 0.07, 1.05, 1.69, 0.3], "other_optical_frequencies_cm-1": [63, 132, 134, 167, 174, 266, 304, 337, 471, 623, 772], "highest_polar_longitudinal_frequency_cm-1": 832}, "ground_state": {"method": "r²SCAN", "program": "dft", "energy_above_hull_meV_per_atom": 14, "magnetic_order": "none"}, "notes_on_the_results": {"notes": ["The k-mesh may be coarse for the vibrations. It wasn't refined further, since a small error in their forces would change the static permittivity by under 4%.", "The least direct gap is only 0.57 eV in r²SCAN, whose gaps are usually too narrow, so the electronic permittivity and the figures that grow with it may be too large. In our tests r²SCAN's ε∞ was 7% above measurement in GaAs, but 29% in Cu₂O, whose band edge has d states.", "Of the 63.7 that the ions add to the mean permittivity, 31.0 comes from the vibration at 158 cm⁻¹ (kinetic energy 45% N, 28% Ta and 25% Ca) and 21.0 from that at 197 cm⁻¹ (55% Ca and 44% N). The lowest vibration that adds 0.1 or more is at 128 cm⁻¹ (60% La, 17% Ta and 13% Ca), and adds 4.16. The polar vibrations' mean frequency, weighted by what each adds and taken over inverse squares, is 168 cm⁻¹.", "The lowest optical vibration's kinetic energy is 54% Ta and 40% La, and the highest one's 96% N.", "With so narrow a gap the electronic permittivity can be far off.", "The structure's symmetry forbids piezoelectricity.", "The remaining notes are on the crystal's structure and ground state.", "In r²SCAN, a gap as narrow as this crystal's is often half the real one, or less."]}, "run_times": {"this_property": ["r²SCAN DFPT Γ-point phonons, permittivity and Born charges with their ground state (11 atoms, 243 k-points, further k-points of its own for the field's response): 45 s on 16 vCPUs (AMD EPYC)."]}}